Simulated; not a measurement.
{"subject": "A step of wet etching: the Si–O bond of Si(NHSiH₃)(OSiH₃)(OH)–OSiH₃, attacked in water by H₃O⁺ (hydrolysis), with 3 further water molecules", "context": "The cluster is a free molecule that stands for one site of silicon oxynitride, with no lattice to hold it. The etchant is met in acid baths. Clusters and etchants are crossed systematically, so this needn't be a workable etch, and one step's rate isn't a film's etch rate.", "cluster_smiles": "O[Si:1](N[SiH3])(O[SiH3])[O:2][SiH3]", "etchant_smiles": "[OH3+:3]", "numbered_atoms": "1 is the centre, 2 leaves it, and 3 or an atom like it attacks. Protons on N, O, S and halogens are free to move, so the names are of the starting forms.", "total_charge": 1, "method": {"search": "A learned potential (OrbMol-v2), with a correction for the solvent that we fitted to DFT, searched at random for the complexes, intermediates and saddles, with protons passing directly or by way of the other molecules. It kept only paths on which the named etchant breaks the named bond, though a water may bind the centre too, and which leave the cluster's other bonds whole. So an attack by another of the molecules, on another bond or on a capping group may be faster. Most of that search ran on a quicker network that we taught to copy the potential, which then refined the lowest. All structures are closed shells, so no path by way of radicals, or of the solid's own electrons and holes, was searched.", "structures_and_vibrations": "B3LYP-D4 in PySCF, in a C-PCM continuum of water with SMD's radii (but at least 2 Å for metals), then converged the lowest candidates, followed each saddle downhill to both its ends by relaxations in short steps, and gave the vibrations, by differences of its forces. Its basis is def2-SVP on H to F, and def2-TZVP on heavier atoms without the main groups' f functions, with diffuse functions on N, chalcogens and halogens. Every structure, vibration and energy here is from DFT or beyond. ", "energies": "Final energies are single points by PySCF, in the def2-TZVPD basis with density fitting, in SMD's continuum of water at 25 °C, with SMD18's radii for Br and I and at least 2 Å for each metal. Elements past Kr have def2's scalar-relativistic core potentials, and there is no other relativity, no spin–orbit coupling and no counterpoise correction. The second continuum is C-PCM, with 1.2 times the van der Waals radii (1.32 Å for H, and at least 2.4 Å for metals) and no surface tensions. The values in a vacuum are on the same structures. There most ions with two or more negative charges don't bind their last electrons, which only the basis holds in. CCSD(T) is a composite estimate of its basis limit in a vacuum, with ωB97M-V's solvation energy added: Hartree–Fock in quadruple zeta, MP2's correlation extrapolated from triple and quadruple zeta (both by PySCF), and Psi4's DLPNO-CCSD(T) less its local MP2 in triple zeta, with its normal cut-offs, but for a tight one on pairs and looser ones on triples. The bases are jun-cc-pV(n+d)Z for H, B to F and Al to Cl, cc-pwCVnZ for the d block, and aug-cc-pwCVnZ less its highest diffuse shell for the heavier p block, with core potentials from Cu on. The d block's outer cores and the heavier p block's d shells are correlated, and other cores are frozen. On 14 small reactions of ours, the local approximation was 0.014 eV (0.6% of their mean size) from canonical CCSD(T) on average, and at most 0.04 eV (3%), and bound every complex a little too weakly.", "charges_and_bond_orders": "Charges, Wiberg's bond orders (both in intrinsic atomic orbitals) and frontier levels are ωB97M-V's in SMD. Atoms are numbered by their lines in that point's own structure, and angles are in degrees.", "free_energies": "A free energy adds to each method's energy the zero-point and thermal terms of a rigid rotor and harmonic oscillator, with Grimme's free-rotor entropy for soft modes, at 1 mol/L. Each state is the lowest arrangement that was found for it, with no symmetry number or entropy of conformers, so values are for one bond. Changes of conformer and of hydrogen bonds, the moves of protons away from an intermediate's centre or within the reactants' and products' complexes, and a metal's uptake of water are all taken to be fast.", "barriers_and_rates": "The barrier is the largest rise in free energy along the path, from the separate reactants, their complex, or any intermediate that is reached before that rise's top. B3LYP-D4, with estimated thermal terms, judges which minima off the path are so reached. But where such a minimum seemed deep enough to raise the barrier, and its way in lay within about 30 kJ/mol of that top, ωB97M-V at 25 °C settles it for all methods. Every method's barrier is along the path that is lowest by ωB97M-V, which needn't be its own lowest. Rates are Eyring's, with no tunnelling or recrossing. The continuum is that of pure water at 25 °C at every temperature, which is a rough stand-in for a hot or concentrated bath, and its own entropy is counted in the energy. Bringing molecules together costs a gas's entropy here, so a barrier from the separate reactants probably grows too fast with temperature, by roughly 15 kJ/mol in 100 K, and these rates give no reliable activation energy."}, "known_errors": "These calculations missed their check against measurements, in every method. On 31 measured rates of molecules in water, ωB97M-V's barriers are 13 kJ/mol (17%) off on average, which is over a hundredfold in rate. It orders 49 of 53 clearly different pairs of molecules' rates rightly, but its differences are about as far off as the measured ones are large. Against 19 etch rates of Si, Ge and their compounds, each taken as one site's barrier, it's 27 kJ/mol (30%) off, and orders only 16 of 21 clear pairs rightly, so it doesn't predict selectivities. Its 22 activation energies are 30 kJ/mol (51%) too low on average. No molecule tested an oxidation, fluoride's attack on Si, or any bond of Si or Ge but Si–O, and nothing tested HfO₂, ZrO₂, a low-k film or any III–V compound but AlN. For Si–O bonds, ωB97M-V's barriers are 13 kJ/mol (19%) too high on average for four methylsiloxanes with H₃O⁺ and OH⁻, but 30 (30%) too low against six etch rates of silica. Water's own path also runs in such a bath, so a barrier above water's doesn't mean that this etchant slows the step. In our own tests, three new searches in place of the one, with an earlier and less thorough way of following them up, moved 102 barriers by 4 kJ/mol (6%) on average, 13 of them by over 10, and by at most 26. Converging and vibrating the structures again in a triple-zeta basis on every atom moved 21 smaller cases' barriers by 1.2 kJ/mol (1.4%) on average, and by at most 4. The forces leave out the grid's response. Adding it, on a finer grid, moved 34 structures' free energies by 0.3 kJ/mol on average (0.4% of a typical barrier), and by at most 3.", "separate_reactants": {"about": "The zero of every level is the cluster alone at 1 mol/L, and the etchant together with its waters at 1 mol/L, each in the continuum.", "cluster": {"centre": "Si2", "centre's_charge": 1.91, "centre's_neighbours": [{"atoms": "Si2–O7", "group": "O(Si), which leaves", "length_ang": 1.63, "bond_order": 0.72, "charge": -1.02, "hydrogen_bonds_accepted": 0}, {"atoms": "Si2–O1", "group": "OH", "length_ang": 1.638, "bond_order": 0.76, "charge": -0.9, "hydrogen_bonds_accepted": 0, "angle_from_the_leaving_atom": 103}, {"atoms": "Si2–N3", "group": "NH(Si)", "length_ang": 1.701, "bond_order": 0.78, "charge": -1.21, "hydrogen_bonds_accepted": 0, "angle_from_the_leaving_atom": 114}, {"atoms": "Si2–O5", "group": "O(Si)", "length_ang": 1.63, "bond_order": 0.71, "charge": -1.02, "hydrogen_bonds_accepted": 0, "angle_from_the_leaving_atom": 109}], "highest_filled_eV": -9.947, "lowest_empty_eV": 0.745}, "etchant_with_its_waters": {"molecules": "H₃O⁺ + 3 H₂O", "highest_filled_eV": -12.24, "imaginary_modes_counted_as_real_per_cm": ["30i"]}}, "mechanism": "associative: the centre takes a new group, and the bond breaks afterwards", "lowest_path_found": [{"point": "the reactants' complex", "molecules": "Si₄H₁₂NO₃⁺ + 4 H₂O", "free_energy_at_25_C_kJ_per_mol": {"ωB97M-V": 30.4, "PBE0-D3(BJ)": 24.0, "r²SCAN-D4": 28.0, "LC-ωPBE-D3(BJ)": 29.6, "ωB97M-V in C-PCM": 24.9}, "energy_without_thermal_terms_by_ωB97M-V_kJ_per_mol": -38.1, "centre": "Si2", "centre's_charge": 1.93, "centre's_neighbours": [{"atoms": "Si2–O7", "group": "O(Si), which leaves", "length_ang": 1.605, "bond_order": 0.76, "charge": -1.01, "hydrogen_bonds_accepted": 0}, {"atoms": "Si2–O1", "group": "OH", "length_ang": 1.604, "bond_order": 0.84, "charge": -0.92, "hydrogen_bonds_accepted": 0, "angle_from_the_leaving_atom": 111}, {"atoms": "Si2–N3", "group": "NH₂(Si)", "length_ang": 1.81, "bond_order": 0.57, "charge": -0.99, "hydrogen_bonds_accepted": 0, "angle_from_the_leaving_atom": 104}, {"atoms": "Si2–O5", "group": "O(Si)", "length_ang": 1.607, "bond_order": 0.76, "charge": -1.01, "hydrogen_bonds_accepted": 0, "angle_from_the_leaving_atom": 112}]}, {"point": "saddle 1", "what": "Between the two ends of its descents, Si2–O12 forms.", "unstable_mode_per_cm": "101i", "that_mode_mostly_changes": ["Si2–O12"], "free_energy_at_25_C_kJ_per_mol": {"ωB97M-V": 46.4, "PBE0-D3(BJ)": 52.1, "r²SCAN-D4": 48.4, "LC-ωPBE-D3(BJ)": 50.9, "ωB97M-V in C-PCM": 43.0}, "energy_without_thermal_terms_by_ωB97M-V_kJ_per_mol": -35.2, "centre": "Si2", "centre's_charge": 1.89, "centre's_neighbours": [{"atoms": "Si2–O7", "group": "O(Si), which leaves", "length_ang": 1.614, "bond_order": 0.76, "charge": -1.0, "hydrogen_bonds_accepted": 0}, {"atoms": "Si2–O1", "group": "OH", "length_ang": 1.618, "bond_order": 0.79, "charge": -0.9, "hydrogen_bonds_accepted": 1, "angle_from_the_leaving_atom": 120}, {"atoms": "Si2–N3", "group": "NH₂(Si)", "length_ang": 1.88, "bond_order": 0.5, "charge": -0.94, "hydrogen_bonds_accepted": 0, "angle_from_the_leaving_atom": 97}, {"atoms": "Si2–O5", "group": "O(Si)", "length_ang": 1.616, "bond_order": 0.74, "charge": -1.0, "hydrogen_bonds_accepted": 0, "angle_from_the_leaving_atom": 118}, {"atoms": "Si2–O12", "group": "OH₂", "length_ang": 2.319, "bond_order": 0.2, "charge": -0.72, "hydrogen_bonds_accepted": 0, "angle_from_the_leaving_atom": 83}]}, {"point": "intermediate 1", "what": "an adduct", "molecules": "Si₄H₁₄NO₄⁺ + 3 H₂O", "free_energy_at_25_C_kJ_per_mol": {"ωB97M-V": 30.8, "PBE0-D3(BJ)": 32.5, "r²SCAN-D4": 30.6, "LC-ωPBE-D3(BJ)": 27.6, "ωB97M-V in C-PCM": 31.4}, "energy_without_thermal_terms_by_ωB97M-V_kJ_per_mol": -47.9, "centre": "Si2", "centre's_charge": 1.86, "centre's_neighbours": [{"atoms": "Si2–O7", "group": "O(Si), which leaves", "length_ang": 1.637, "bond_order": 0.7, "charge": -1.01, "hydrogen_bonds_accepted": 0}, {"atoms": "Si2–O1", "group": "OH", "length_ang": 1.652, "bond_order": 0.76, "charge": -0.9, "hydrogen_bonds_accepted": 0, "angle_from_the_leaving_atom": 121}, {"atoms": "Si2–N3", "group": "NH₂(Si)", "length_ang": 1.963, "bond_order": 0.43, "charge": -0.93, "hydrogen_bonds_accepted": 0, "angle_from_the_leaving_atom": 89}, {"atoms": "Si2–O5", "group": "O(Si)", "length_ang": 1.645, "bond_order": 0.68, "charge": -1.02, "hydrogen_bonds_accepted": 1, "angle_from_the_leaving_atom": 116}, {"atoms": "Si2–O12", "group": "OH₂", "length_ang": 1.858, "bond_order": 0.45, "charge": -0.71, "hydrogen_bonds_accepted": 0, "angle_from_the_leaving_atom": 94}], "imaginary_modes_counted_as_real_per_cm": ["75i"]}, {"point": "saddle 2", "what": "Between the two ends of its descents, H27 moves from O12 to O10.", "unstable_mode_per_cm": "456i", "that_mode_mostly_changes": ["O12–H27", "O10–H27"], "free_energy_at_25_C_kJ_per_mol": {"ωB97M-V": 41.0, "PBE0-D3(BJ)": 36.3, "r²SCAN-D4": 32.7, "LC-ωPBE-D3(BJ)": 36.4, "ωB97M-V in C-PCM": 41.2}, "energy_without_thermal_terms_by_ωB97M-V_kJ_per_mol": -34.5, "note": "By ωB97M-V, with the thermal terms, it lies under a neighbouring minimum, and so is no barrier from that side.", "centre": "Si2", "centre's_charge": 1.86, "centre's_neighbours": [{"atoms": "Si2–O7", "group": "O(Si), which leaves", "length_ang": 1.642, "bond_order": 0.7, "charge": -1.01, "hydrogen_bonds_accepted": 0}, {"atoms": "Si2–O1", "group": "OH", "length_ang": 1.668, "bond_order": 0.71, "charge": -0.87, "hydrogen_bonds_accepted": 1, "angle_from_the_leaving_atom": 119}, {"atoms": "Si2–N3", "group": "NH₂(Si)", "length_ang": 1.98, "bond_order": 0.42, "charge": -0.93, "hydrogen_bonds_accepted": 0, "angle_from_the_leaving_atom": 88}, {"atoms": "Si2–O5", "group": "O(Si)", "length_ang": 1.644, "bond_order": 0.69, "charge": -1.01, "hydrogen_bonds_accepted": 0, "angle_from_the_leaving_atom": 118}, {"atoms": "Si2–O12", "group": "OH", "length_ang": 1.805, "bond_order": 0.51, "charge": -0.78, "hydrogen_bonds_accepted": 1, "angle_from_the_leaving_atom": 95}], "other_changing_bonds": [{"atoms": "O10–H27", "length_ang": 1.168, "bond_order": 0.46}, {"atoms": "O12–H27", "length_ang": 1.25, "bond_order": 0.38}]}, {"point": "intermediate 2", "what": "an adduct", "molecules": "Si₄H₁₃NO₄ + H₃O⁺ + 2 H₂O", "free_energy_at_25_C_kJ_per_mol": {"ωB97M-V": 43.0, "PBE0-D3(BJ)": 39.7, "r²SCAN-D4": 34.9, "LC-ωPBE-D3(BJ)": 40.4, "ωB97M-V in C-PCM": 51.0}, "energy_without_thermal_terms_by_ωB97M-V_kJ_per_mol": -42.0, "centre": "Si2", "centre's_charge": 1.86, "centre's_neighbours": [{"atoms": "Si2–O7", "group": "O(Si), which leaves", "length_ang": 1.708, "bond_order": 0.61, "charge": -1.02, "hydrogen_bonds_accepted": 0}, {"atoms": "Si2–O1", "group": "OH", "length_ang": 1.681, "bond_order": 0.68, "charge": -0.86, "hydrogen_bonds_accepted": 1, "angle_from_the_leaving_atom": 97}, {"atoms": "Si2–N3", "group": "NH₂(Si)", "length_ang": 2.015, "bond_order": 0.4, "charge": -0.92, "hydrogen_bonds_accepted": 0, "angle_from_the_leaving_atom": 178}, {"atoms": "Si2–O5", "group": "O(Si)", "length_ang": 1.663, "bond_order": 0.66, "charge": -1.01, "hydrogen_bonds_accepted": 0, "angle_from_the_leaving_atom": 94}, {"atoms": "Si2–O10", "group": "OH", "length_ang": 1.681, "bond_order": 0.68, "charge": -0.87, "hydrogen_bonds_accepted": 1, "angle_from_the_leaving_atom": 95}]}, {"point": "saddle 3", "what": "Between the two ends of its descents, H32 moves from O11 to O7.", "unstable_mode_per_cm": "582i", "that_mode_mostly_changes": ["O7–H32", "O11–H32"], "free_energy_at_25_C_kJ_per_mol": {"ωB97M-V": 48.7, "PBE0-D3(BJ)": 49.2, "r²SCAN-D4": 42.8, "LC-ωPBE-D3(BJ)": 47.0, "ωB97M-V in C-PCM": 51.9}, "energy_without_thermal_terms_by_ωB97M-V_kJ_per_mol": -27.8, "centre": "Si2", "centre's_charge": 1.85, "centre's_neighbours": [{"atoms": "Si2–O7", "group": "OH(Si), which leaves", "length_ang": 1.834, "bond_order": 0.46, "charge": -0.9, "hydrogen_bonds_accepted": 0}, {"atoms": "Si2–O1", "group": "OH", "length_ang": 1.652, "bond_order": 0.73, "charge": -0.91, "hydrogen_bonds_accepted": 1, "angle_from_the_leaving_atom": 93}, {"atoms": "Si2–N3", "group": "NH₂(Si)", "length_ang": 1.988, "bond_order": 0.43, "charge": -0.93, "hydrogen_bonds_accepted": 0, "angle_from_the_leaving_atom": 179}, {"atoms": "Si2–O5", "group": "O(Si)", "length_ang": 1.649, "bond_order": 0.68, "charge": -1.01, "hydrogen_bonds_accepted": 0, "angle_from_the_leaving_atom": 92}, {"atoms": "Si2–O10", "group": "OH", "length_ang": 1.654, "bond_order": 0.73, "charge": -0.88, "hydrogen_bonds_accepted": 0, "angle_from_the_leaving_atom": 88}], "other_changing_bonds": [{"atoms": "O7–H32", "length_ang": 1.206, "bond_order": 0.41}, {"atoms": "O11–H32", "length_ang": 1.214, "bond_order": 0.41}]}, {"point": "intermediate 3", "what": "an adduct", "molecules": "Si₄H₁₄NO₄⁺ + 3 H₂O", "free_energy_at_25_C_kJ_per_mol": {"ωB97M-V": 45.8, "PBE0-D3(BJ)": 51.4, "r²SCAN-D4": 47.4, "LC-ωPBE-D3(BJ)": 47.3, "ωB97M-V in C-PCM": 41.4}, "energy_without_thermal_terms_by_ωB97M-V_kJ_per_mol": -33.3, "centre": "Si2", "centre's_charge": 1.85, "centre's_neighbours": [{"atoms": "Si2–O7", "group": "OH(Si), which leaves", "length_ang": 1.911, "bond_order": 0.39, "charge": -0.84, "hydrogen_bonds_accepted": 0}, {"atoms": "Si2–O1", "group": "OH", "length_ang": 1.64, "bond_order": 0.75, "charge": -0.91, "hydrogen_bonds_accepted": 0, "angle_from_the_leaving_atom": 85}, {"atoms": "Si2–N3", "group": "NH₂(Si)", "length_ang": 1.959, "bond_order": 0.45, "charge": -0.93, "hydrogen_bonds_accepted": 0, "angle_from_the_leaving_atom": 178}, {"atoms": "Si2–O5", "group": "O(Si)", "length_ang": 1.646, "bond_order": 0.68, "charge": -1.02, "hydrogen_bonds_accepted": 0, "angle_from_the_leaving_atom": 91}, {"atoms": "Si2–O10", "group": "OH", "length_ang": 1.639, "bond_order": 0.77, "charge": -0.92, "hydrogen_bonds_accepted": 0, "angle_from_the_leaving_atom": 92}]}, {"point": "saddle 4", "what": "Between the two ends of its descents, Si2–O7 breaks.", "unstable_mode_per_cm": "89i", "that_mode_mostly_changes": ["Si2–O7"], "free_energy_at_25_C_kJ_per_mol": {"ωB97M-V": 55.3, "PBE0-D3(BJ)": 62.3, "r²SCAN-D4": 59.8, "LC-ωPBE-D3(BJ)": 60.8, "ωB97M-V in C-PCM": 48.5}, "energy_without_thermal_terms_by_ωB97M-V_kJ_per_mol": -19.0, "centre": "Si2", "centre's_charge": 1.88, "centre's_neighbours": [{"atoms": "Si2–O7", "group": "OH(Si), which leaves", "length_ang": 2.393, "bond_order": 0.16, "charge": -0.86, "hydrogen_bonds_accepted": 0}, {"atoms": "Si2–O1", "group": "OH", "length_ang": 1.608, "bond_order": 0.83, "charge": -0.92, "hydrogen_bonds_accepted": 0, "angle_from_the_leaving_atom": 86}, {"atoms": "Si2–N3", "group": "NH₂(Si)", "length_ang": 1.877, "bond_order": 0.52, "charge": -0.94, "hydrogen_bonds_accepted": 0, "angle_from_the_leaving_atom": 177}, {"atoms": "Si2–O5", "group": "O(Si)", "length_ang": 1.622, "bond_order": 0.72, "charge": -1.01, "hydrogen_bonds_accepted": 0, "angle_from_the_leaving_atom": 83}, {"atoms": "Si2–O10", "group": "OH", "length_ang": 1.626, "bond_order": 0.77, "charge": -0.9, "hydrogen_bonds_accepted": 0, "angle_from_the_leaving_atom": 78}]}, {"point": "the products' complex", "molecules": "Si₃H₁₀NO₃⁺ + SiH₄O + 3 H₂O", "free_energy_at_25_C_kJ_per_mol": {"ωB97M-V": 44.7, "PBE0-D3(BJ)": 40.0, "r²SCAN-D4": 43.1, "LC-ωPBE-D3(BJ)": 45.0, "ωB97M-V in C-PCM": 41.6}, "energy_without_thermal_terms_by_ωB97M-V_kJ_per_mol": -25.0, "centre": "Si2", "centre's_charge": 1.93, "centre's_neighbours": [{"atoms": "Si2–O7", "group": "OH(Si), which leaves", "length_ang": 3.516, "bond_order": 0, "charge": -0.89, "hydrogen_bonds_accepted": 1}, {"atoms": "Si2–O1", "group": "OH", "length_ang": 1.614, "bond_order": 0.81, "charge": -0.91, "hydrogen_bonds_accepted": 0}, {"atoms": "Si2–N3", "group": "NH₂(Si)", "length_ang": 1.819, "bond_order": 0.56, "charge": -0.99, "hydrogen_bonds_accepted": 0}, {"atoms": "Si2–O5", "group": "O(Si)", "length_ang": 1.606, "bond_order": 0.75, "charge": -1.01, "hydrogen_bonds_accepted": 0}, {"atoms": "Si2–O12", "group": "OH", "length_ang": 1.607, "bond_order": 0.82, "charge": -0.92, "hydrogen_bonds_accepted": 0}]}], "barrier": {"at_25_C_kJ_per_mol": {"ωB97M-V": 55.3, "PBE0-D3(BJ)": 62.3, "r²SCAN-D4": 59.8, "LC-ωPBE-D3(BJ)": 60.8, "ωB97M-V in C-PCM": 51.9}, "range_over_the_methods_kJ_per_mol": 10.4, "that_range_as_percent_of_ωB97M-V's_barrier": 19, "by_ωB97M-V_it_runs": "from the separate reactants to saddle 4", "its_parts_by_ωB97M-V_kJ_per_mol": {"energy_in_a_vacuum": -76.3, "the_continuum": 57.3, "zero_point_energy": 15.1, "thermal_enthalpy": -3.9, "minus_T_times_entropy": 63.0}, "the_same_rise_by_the_structures'_B3LYP-D4_kJ_per_mol": 66.1}, "rates": [{"celsius": 25, "barrier_by_ωB97M-V_kJ_per_mol": 55.3, "log10_of_the_rate_per_second_with_1_mol_per_L_of_etchant": {"ωB97M-V": 3.1, "PBE0-D3(BJ)": 1.9, "r²SCAN-D4": 2.3, "LC-ωPBE-D3(BJ)": 2.1, "ωB97M-V in C-PCM": 3.7}, "log10_of_the_dilute_rate_constant_from_the_separate_reactants_by_ωB97M-V_L_per_mol_s": 3.1}, {"celsius": 80, "barrier_by_ωB97M-V_kJ_per_mol": 66.0, "log10_of_the_rate_per_second_with_1_mol_per_L_of_etchant": {"ωB97M-V": 3.1, "PBE0-D3(BJ)": 2.1, "r²SCAN-D4": 2.4, "LC-ωPBE-D3(BJ)": 2.3, "ωB97M-V in C-PCM": 3.4}}, {"celsius": 160, "barrier_by_ωB97M-V_kJ_per_mol": 81.3, "log10_of_the_rate_per_second_with_1_mol_per_L_of_etchant": {"ωB97M-V": 3.2, "PBE0-D3(BJ)": 2.3, "r²SCAN-D4": 2.6, "LC-ωPBE-D3(BJ)": 2.5, "ωB97M-V in C-PCM": 3.1}}], "net_reaction": {"about": "That bond's reaction with the neutral reagent, between separate molecules in the continuum with no explicit water, each at 1 mol/L but for water, which is pure. Against eight measured equilibria, ωB97M-V's net reactions are 28 kJ/mol (109%) too favourable for the four in which HF replaces a borate's OH, and 6 (47%) off on average for the rest.", "smiles": "O + O[Si](N[SiH3])(O[SiH3])O[SiH3] >> O[SiH3] + O[Si](O)(N[SiH3])O[SiH3]", "free_energy_at_25_C_kJ_per_mol": {"ωB97M-V": 4.2, "PBE0-D3(BJ)": 5.5, "r²SCAN-D4": 3.1, "LC-ωPBE-D3(BJ)": 7.7, "CCSD(T)": 6.0, "ωB97M-V in C-PCM": 4.1}, "energy_without_thermal_terms_by_ωB97M-V_kJ_per_mol": 21.9}, "other_saddles_or_held_points": {"about": "These are the structures' own B3LYP-D4 energies, with no thermal terms, above the reactants' complex. None is on the paths above.", "list": [{"between": ["the products' complex", "intermediate 2"], "is_a_saddle": true, "energy_kJ_per_mol": 49.8, "changing_bonds_ang": ["Si–O 2.32", "O–H 1.02", "O–H 1.55"]}]}, "starts_in_the_search": 10472, "series": ["Si(OH)–OSiH₃, with OSiH₃ or NHSiH₃ on the centre, in which what changes is the number of NHSiH₃ groups on the centre", "Si(NHSiH₃)(OSiH₃)(OH)–OSiH₃ with each etchant"], "structures_ang": {"the separate cluster": ["O -2.642 -0.299 -0.688", "Si -1.043 -0.126 -0.378", "N -0.275 1.007 -1.388", "Si 0.816 2.270 -0.908", "O -0.769 0.400 1.140", "Si -0.181 0.034 2.635", "O -0.471 -1.644 -0.534", "Si 0.899 -2.505 -0.849", "H -3.190 0.500 -0.712", "H -0.459 0.936 -2.390", "H 0.129 3.364 -0.174", "H 1.883 1.741 -0.023", "H 1.424 2.828 -2.140", "H 0.655 1.166 3.096", "H 0.636 -1.202 2.563", "H -1.313 -0.168 3.570", "H 1.018 -2.733 -2.309", "H 0.794 -3.804 -0.147", "H 2.089 -1.764 -0.366"], "the reactants' complex": ["O 0.815 0.480 1.687", "Si 1.124 0.223 0.134", "N -0.060 -0.981 -0.518", "Si 0.495 -2.147 -1.811", "O 0.958 1.512 -0.811", "Si 0.513 3.070 -1.137", "O 2.554 -0.480 -0.055", "Si 4.162 -0.497 -0.445", "O -2.411 0.287 -1.271", "O -1.368 -2.290 1.630", "O -1.370 1.749 2.347", "O -3.079 -0.135 1.360", "H -0.011 0.996 1.957", "H -0.460 -1.533 0.282", "H -0.733 -2.764 -2.348", "H 1.206 -1.342 -2.821", "H 1.371 -3.129 -1.149", "H 1.447 3.609 -2.149", "H 0.575 3.871 0.107", "H -0.871 3.065 -1.667", "H 4.414 -1.704 -1.261", "H 4.952 -0.545 0.806", "H 4.490 0.726 -1.214", "H -2.337 1.235 -1.460", "H -2.796 0.230 -0.364", "H -0.889 -2.340 2.473", "H -1.693 -3.190 1.467", "H -0.905 -0.450 -0.880", "H -1.474 2.573 1.846", "H -2.078 1.145 2.012", "H -3.966 -0.276 1.724", "H -2.575 -0.967 1.528"], "saddle 1": ["O 1.081 -0.381 -0.689", "Si 0.606 0.464 0.605", "N 1.880 1.835 0.416", "Si 1.522 3.114 -0.846", "O -0.662 1.454 0.454", "Si -2.293 1.656 0.282", "O 1.038 -0.002 2.088", "Si 1.112 -1.283 3.134", "O -0.632 -0.216 -2.984", "O 0.917 -2.984 -1.046", "O -1.712 -2.269 -1.538", "O -0.961 -1.229 0.840", "H 1.024 -1.383 -0.751", "H 1.997 2.296 1.330", "H 2.820 3.733 -1.180", "H 0.599 4.073 -0.218", "H 0.932 2.417 -2.002", "H -2.761 0.959 -0.937", "H -2.533 3.111 0.160", "H -2.993 1.122 1.473", "H 1.538 -2.504 2.414", "H 2.112 -0.930 4.166", "H -0.209 -1.495 3.768", "H 0.039 -0.111 -2.278", "H -1.493 -1.538 -2.169", "H 1.024 -3.490 -0.225", "H -0.045 -3.017 -1.245", "H 2.796 1.403 0.231", "H -2.575 -2.621 -1.800", "H -1.360 -1.618 0.020", "H -1.136 0.612 -2.971", "H -1.671 -1.178 1.498"], "intermediate 1": ["O 1.650 -0.361 -1.996", "Si 0.789 -0.009 -0.631", "N 2.135 1.371 -0.259", "Si 1.664 2.649 0.935", "O 1.094 -0.714 0.824", "Si 1.812 -2.018 1.533", "O -0.358 1.159 -0.623", "Si -1.916 1.675 -0.693", "O -1.255 -0.190 2.678", "O -2.036 -2.053 0.847", "O -1.704 -1.111 -3.301", "O -0.419 -1.361 -1.033", "H 1.359 -1.119 -2.524", "H 3.004 0.907 0.032", "H 0.917 3.684 0.198", "H 2.918 3.202 1.493", "H 0.856 2.018 1.993", "H 1.334 -3.273 0.907", "H 1.452 -1.996 2.967", "H 3.284 -1.919 1.378", "H -2.153 2.574 0.461", "H -2.117 2.420 -1.958", "H -2.854 0.531 -0.634", "H -0.404 0.018 2.255", "H -1.381 -0.346 -3.805", "H -1.815 -2.922 1.215", "H -1.841 -1.402 1.569", "H 2.373 1.820 -1.153", "H -2.652 -0.942 -3.175", "H -0.935 -1.281 -1.897", "H -1.739 0.650 2.694", "H -1.062 -1.662 -0.297"], "saddle 2": ["O 1.226 -0.654 -1.085", "Si 0.516 -0.181 0.349", "N 1.650 1.436 0.216", "Si 1.796 2.406 1.734", "O 1.202 -0.459 1.817", "Si 1.650 -1.533 2.977", "O -0.793 0.810 0.299", "Si -2.381 1.061 0.618", "O 0.309 0.896 -3.208", "O -1.872 -2.315 -1.472", "O -2.111 -0.327 -3.081", "O -0.439 -1.712 0.379", "H 1.017 -1.550 -1.390", "H 2.587 1.146 -0.091", "H 0.504 2.376 2.441", "H 2.132 3.791 1.334", "H 2.889 1.821 2.531", "H 2.780 -2.360 2.490", "H 0.510 -2.416 3.329", "H 2.068 -0.760 4.168", "H -2.988 -0.139 1.246", "H -2.506 2.215 1.539", "H -3.087 1.363 -0.650", "H 0.792 0.741 -4.034", "H -1.247 0.158 -3.164", "H -1.961 -1.520 -2.117", "H -1.172 -2.031 -0.582", "H 1.292 2.015 -0.554", "H -2.740 0.323 -2.732", "H -1.477 -3.049 -1.972", "H 0.777 0.363 -2.528", "H -0.923 -1.917 1.194"], "intermediate 2": ["O -0.550 0.758 0.913", "Si -0.194 0.439 -0.698", "N 1.418 -0.521 0.037", "Si 2.773 0.539 0.579", "O 0.926 1.390 -1.479", "Si 0.779 2.736 -2.423", "O -1.537 1.258 -1.362", "Si -3.073 1.786 -1.307", "O -0.484 -3.399 0.015", "O -0.601 -1.063 -1.334", "O -0.106 -0.687 3.132", "O 0.075 -3.077 2.437", "H -1.313 1.333 1.072", "H 1.757 -1.132 -0.715", "H 3.651 0.782 -0.580", "H 3.510 -0.203 1.628", "H 2.226 1.786 1.141", "H 2.159 3.177 -2.737", "H 0.075 3.826 -1.705", "H 0.069 2.436 -3.689", "H -3.217 2.981 -2.174", "H -3.445 2.157 0.087", "H -4.015 0.737 -1.778", "H -0.521 -2.550 -0.500", "H 0.193 -3.942 -0.421", "H 1.132 -1.166 0.782", "H -1.411 -1.054 -1.866", "H 0.001 -2.059 2.726", "H -0.270 -0.115 2.334", "H 0.725 -0.370 3.520", "H -0.572 -3.589 2.955", "H -0.159 -3.193 1.414"], "saddle 3": ["O -1.458 -0.034 0.536", "Si -0.331 0.909 -0.218", "N -1.715 1.320 -1.586", "Si -2.024 0.001 -2.790", "O 0.542 0.219 -1.434", "Si 2.076 -0.131 -1.913", "O 0.957 0.527 1.030", "Si 1.756 1.600 2.046", "O -0.819 -2.798 0.277", "O -0.120 2.506 0.158", "O 1.293 -1.828 1.472", "O -1.100 -0.578 3.160", "H -1.311 -0.234 1.497", "H -2.585 1.580 -1.106", "H -1.920 -1.299 -2.106", "H -1.040 0.154 -3.876", "H -3.397 0.204 -3.303", "H 2.985 0.996 -1.593", "H 2.562 -1.359 -1.240", "H 2.046 -0.350 -3.377", "H 2.584 2.541 1.263", "H 0.807 2.325 2.916", "H 2.631 0.739 2.876", "H -0.371 -1.212 3.246", "H -1.863 -1.023 3.561", "H -1.242 -1.919 0.174", "H -0.653 3.196 -0.261", "H -1.437 2.163 -2.105", "H 0.543 -2.318 0.999", "H 2.128 -2.135 1.080", "H -0.672 -3.116 -0.627", "H 1.145 -0.645 1.242"], "intermediate 3": ["O -1.493 0.239 -0.630", "Si 0.110 0.256 -0.282", "N 0.381 2.057 -1.004", "Si -0.133 3.443 0.047", "O 0.603 0.799 1.193", "Si 0.485 0.483 2.805", "O -0.203 -1.489 0.433", "Si -1.690 -2.308 0.438", "O 1.814 -2.842 1.071", "O 1.255 -0.297 -1.315", "O 2.219 -2.882 -1.615", "O -2.542 2.399 -1.846", "H -1.926 1.001 -1.088", "H 1.387 2.140 -1.198", "H -1.342 3.048 0.790", "H -0.397 4.597 -0.836", "H 0.998 3.729 0.949", "H -0.898 0.080 3.153", "H 1.425 -0.599 3.184", "H 0.841 1.726 3.525", "H -1.370 -3.602 1.082", "H -2.161 -2.537 -0.941", "H -2.674 -1.569 1.249", "H -3.329 2.759 -1.408", "H -2.814 2.246 -2.764", "H 2.474 -2.320 1.555", "H 1.486 -1.249 -1.379", "H -0.065 2.126 -1.926", "H 1.678 -3.551 -2.066", "H 3.071 -2.887 -2.080", "H 2.175 -2.963 0.159", "H 0.635 -2.031 0.747"], "saddle 4": ["O -1.767 -0.480 0.192", "Si -0.544 0.392 -0.382", "N -1.379 0.923 -1.976", "Si -1.161 -0.170 -3.425", "O 0.683 -0.387 -1.104", "Si 2.172 -1.075 -0.912", "O 0.625 -0.244 1.607", "Si 1.285 0.893 2.632", "O -0.125 3.567 -1.794", "O -0.225 1.838 0.289", "O 0.486 -2.783 2.487", "O -2.056 -1.677 2.543", "H -1.811 -0.904 1.095", "H -2.383 1.063 -1.792", "H 0.196 0.070 -3.940", "H -2.192 0.245 -4.398", "H -1.379 -1.552 -2.965", "H 3.096 -0.137 -0.238", "H 2.063 -2.334 -0.141", "H 2.669 -1.373 -2.275", "H 1.981 0.151 3.714", "H 2.264 1.723 1.899", "H 0.235 1.746 3.231", "H -1.254 -2.235 2.635", "H -2.801 -2.296 2.505", "H 0.745 3.786 -2.164", "H -0.131 2.601 -0.332", "H -1.029 1.873 -2.213", "H 0.739 -3.444 1.822", "H 1.013 -2.993 3.275", "H -0.624 4.399 -1.795", "H 0.610 -1.187 1.918"], "the products' complex": ["O -0.732 1.352 -0.972", "Si -1.002 0.060 -0.042", "N 0.351 -1.121 -0.334", "Si 0.662 -2.419 0.916", "O -0.904 0.345 1.535", "Si -1.391 0.799 3.048", "O 1.508 2.523 -0.105", "Si 1.552 3.330 1.348", "O -0.249 -2.320 -2.772", "O -2.885 -1.405 -2.930", "O 2.882 0.244 -0.466", "O -2.387 -0.670 -0.402", "H 0.071 1.897 -0.749", "H 1.252 -0.600 -0.461", "H 1.513 -3.425 0.253", "H -0.655 -2.961 1.297", "H 1.348 -1.758 2.040", "H -2.684 0.147 3.355", "H -0.352 0.359 4.004", "H -1.538 2.271 3.088", "H 2.796 4.131 1.467", "H 1.483 2.373 2.480", "H 0.369 4.219 1.357", "H -1.167 -2.023 -2.965", "H 3.490 -0.007 0.249", "H -3.111 -0.691 -3.549", "H 2.121 1.751 -0.240", "H 0.178 -1.580 -1.274", "H 3.400 0.160 -1.283", "H -2.622 -0.912 -1.338", "H 0.286 -1.995 -3.512", "H -3.581 -2.072 -3.044"]}, "run_times": ["search by a learned potential (OrbMol-v2) plus a model of solvation (32 atoms): 939 s on 32 vCPUs (AMD EPYC).", "convergence of saddles, with the descents to their ends, by B3LYP-D4 in C-PCM water, in PySCF, 5 runs (32 atoms): 684 to 1,018 s each on 16 vCPUs (AMD EPYC, Intel Xeon).", "relaxation of the lowest candidates by B3LYP-D4 in C-PCM water, in PySCF, 6 runs (32 atoms): 208 to 709 s each on 16 vCPUs (AMD EPYC, Intel Xeon).", "vibrations by B3LYP-D4 in C-PCM water, in PySCF, 9 runs (32 atoms): 662 to 1,097 s each on 32 vCPUs (AMD EPYC, Intel Xeon).", "def2-TZVPD single points in PySCF, in four functionals in SMD water, and in ωB97M-V also in C-PCM and a vacuum, 10 runs (32 atoms): 637 to 886 s each on 8 vCPUs (AMD EPYC, Intel Xeon).", "search by a learned potential (OrbMol-v2) plus a model of solvation, 3 runs (13 to 19 atoms): 164 to 310 s each on 16 vCPUs (AMD EPYC, Intel Xeon).", "relaxation of the lowest candidates by B3LYP-D4 in C-PCM water, in PySCF (19 atoms): 233 s on 8 vCPUs (Intel Xeon).", "vibrations by B3LYP-D4 in C-PCM water, in PySCF, 2 runs (16 to 19 atoms): 174 to 247 s each on 16 vCPUs (AMD EPYC).", "relaxation of the lowest candidates by B3LYP-D4 in C-PCM water, in PySCF, 4 runs (3 to 16 atoms): 17 to 256 s each on 4 vCPUs (AMD EPYC).", "vibrations by B3LYP-D4 in C-PCM water, in PySCF, 3 runs (3 to 13 atoms): 7 to 149 s each on 4 vCPUs (AMD EPYC, Intel Xeon).", "search by a learned potential (OrbMol-v2) plus a model of solvation, 2 runs (3 to 6 atoms): 10 to 18 s each on 4 vCPUs (AMD EPYC).", "def2-TZVPD single points in PySCF, in four functionals in SMD water, and in ωB97M-V also in C-PCM and a vacuum, 5 runs (3 to 19 atoms): 18 to 361 s each on 4 vCPUs (AMD EPYC)."]}